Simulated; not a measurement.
{"formula": "ZrSb2", "space_group": "Pnnm", "property": "surface energy and work function", "of": {"face": "(1 0 0)", "termination": "Sb, with Zr at 0.08 Å beneath it as cut"}, "method": {"name": "r²SCAN on a slab", "program": "dft", "known_error": "In our r²SCAN tests, work functions were 0.2 eV too low on average and up to 0.7 (37 faces of 16 crystals), and five elements' mean surface energies within 21% of measurement; compounds' are untested."}, "notes": ["The surface stress is rough: in our test on one face of a metal, it went from 0.8 to 1.9 N/m with the mesh and the thickness.", "The cut breaks 16.9 Zr–Sb (3.03 to 3.04 Å), 3.4 Sb–Sb (2.92 to 3.10 Å) and 1.7 Zr–Zr (3.40 Å) bonds per nm², for the two new faces together.", "The slab is bare and stoichiometric. A learned potential (PET-OMat) chose its cut and starting positions, from which r²SCAN relaxed it. A reconstruction may have been missed, and no other thickness was tried.", "The values leave out spin–orbit coupling."], "values": {"surface_energy_J_per_m2": 0.9, "work_function_eV": 4.25, "tensile_surface_stress_averaged_over_directions_N_per_m": 0.7, "outer_atoms_move_out_from_slab_middle_A": {"Sb": 0.09}}, "structure": {"cell": {"a": 10.059, "b": 15.064, "c": 3.924}, "sites": [["Zr", "4g", 0.0198, 0.2509, 0], ["Zr", "4g", 0.1689, 0.5071, 0], ["Sb", "4g", 0.1163, 0.0582, 0], ["Sb", "4g", 0.2714, 0.6978, 0], ["Sb", "4g", 0.3366, 0.3408, 0], ["Sb", "4g", 0.4883, 0.8976, 0]], "relaxed_in": "r²SCAN", "starting_structure": "a measured one from the Crystallography Open Database", "slab": {"atoms": 48, "thickness_A": 20.1, "surface_cell": {"a": 3.92, "b": 15.06, "gamma": 90.0}}}, "ground_state": {"method": "r²SCAN", "program": "dft", "energy_above_hull_meV_per_atom": 0, "magnetic_order": "none"}, "run_times": {"this_property": ["The learned potential PET-OMat, first guess at the structure, which DFT may not use (24 atoms): 8 s on 4 vCPUs (AMD EPYC).", "The learned potential PET-OMat, screening and relaxations of candidate slabs, 4 runs: from 70 s (at most 112 atoms, 1 face) to 5.3 min (at most 112 atoms, 13 faces) on 16 vCPUs (AMD EPYC), summing to 11 min.", "r²SCAN relaxation in a fixed cell, 5 runs (cell with vacuum): from 50 s (24 atoms, 40 k-points, 5 steps) to 3.4 min (48 atoms, 20 k-points, 8 steps) on 16 vCPUs (AMD EPYC), summing to 10 min.", "r²SCAN single point, 9 runs: from 49 s (24 atoms, 420 k-points) to 97 s (48 atoms, 42 k-points, cell with vacuum) on 16 vCPUs (AMD EPYC), summing to 10 min.", "Together these used 8.4 vCPU-hours.", "These runs were for 5 cuts of its faces together."]}}